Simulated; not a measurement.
{"formula": "Mn2CoSn", "space_group": "Imm2", "property": "orbital make-up of the electronic states", "method": {"name": "r²SCAN, with Löwdin's projections of the states", "program": "our DFT code", "known_error": "In our tests on 61 crystals, our DFT code and VASP agreed within 0.05 eV on a centre and 1 point on a share nine times in ten, but another choice of orbitals often changes a share by 10 to 60% of itself, and typically moves a centre by 0.1 eV, or by 0.3 for an early metal's d and 0.7 for a metal's p."}, "notes": ["Our DFT code projects the states on free atoms' orbitals, made orthogonal by Löwdin's method, and our own script averages over energy, so counts and shares are approximate.", "A shell's centre is the mean energy of the middle 80% of its filled states, over all its element's atoms, and its marks are the means around their 10% and 90% points. Its count includes its share of the bonds, so a formally empty shell has one too.", "Energies are from the Fermi level, and states are counted down to −12 eV, or −17 for Sn 5s and Sn 5p. A shell may have gaps between its marks, so its centre is a mean and needn't be a level. Weight in a distant band can pull a mark far out, and the centre too.", "Densities of states are of both spins, and are converged to about 5%, except beside narrow peaks and in dips. Those at the Fermi level are averaged over about 0.1 eV, so beside a steep edge they take in its tail.", "The rest of the states lies in shells that aren't named, such as most elements' outer s, or in no orbital, as between the atoms. Most metals' empty p shells aren't projected on, so their neighbours' counts and shares take in part of that weight.", "These states are calculated without spin–orbit coupling, which would split Sn 5p.", "The remaining notes are on the crystal's structure and ground state.", "r²SCAN puts the magnetic metals Cr, Fe and Co too low in energy beside many of their compounds, so one that has been made can seem unstable, most of all where that element is among its competing phases.", "r²SCAN can give a metal moments that are too large, or that the real one lacks, and can choose the wrong order.", "r²SCAN's large moments on Mn made several metals' volumes over 5% too large in our tests."], "caution": "The crystal's structure or ground state is in some doubt; see the notes after the results.", "values": {"filled_shells": {"Mn 3d": {"electrons_per_atom": 5.7, "centre_eV": -3.15, "lower_mark_eV": -4.7, "upper_mark_eV": -1.3}, "Co 3d": {"electrons_per_atom": 7.8, "centre_eV": -2.63, "lower_mark_eV": -4.3, "upper_mark_eV": -1.3}, "Sn 5s": {"electrons_per_atom": 1.5, "centre_eV": -8.79, "lower_mark_eV": -10.5, "upper_mark_eV": -3.7}, "Sn 5p": {"electrons_per_atom": 3.4, "centre_eV": -4.16, "lower_mark_eV": -6.6, "upper_mark_eV": -1.2}}, "states_at_the_fermi_level_per_eV_per_atom": 0.56, "mean_states_per_eV_per_atom_in_ranges_from_the_fermi_level": {"−1.5 to 0 eV": 0.5, "−0.3 to 0 eV": 0.49, "0 to 0.3 eV": 0.48, "0 to 1.5 eV": 0.91}, "shares_at_the_fermi_level_percent": {"Mn 3d": 46, "Co 3d": 23, "Sn 5p": 11, "Sn 5s": 2, "the rest": 18}, "states_at_the_fermi_level_per_eV_per_atom_of_its_element": {"Mn 3d": 0.52, "Co 3d": 0.51, "Sn 5s": 0.052, "Sn 5p": 0.24}}, "structure": {"cell": {"a": 3.534, "b": 4.172, "c": 8.183}, "sites": [["Mn", "2a", 0, 0, 0], ["Mn", "2b", 0, 0.5, 0.2531], ["Co", "2a", 0, 0, 0.5149], ["Sn", "2b", 0, 0.5, 0.7606]], "relaxed_in": "r²SCAN", "starting_structure": "a calculated one from the Materials Project"}, "ground_state": {"method": "r²SCAN", "program": "our DFT code", "energy_above_hull_meV_per_atom": 76, "magnetic_order": "antiferromagnetic"}, "notes_on_the_results": {"notes": ["Within 1.5 eV of the Fermi level the density of states, per eV and atom and averaged over about 0.1 eV, is highest (1.56) at the upper end of that range. Within 1.5 eV of the Fermi level it is lowest (0.43) at +0.15 eV.", "The remaining notes are on the crystal's structure and ground state.", "The crystal's relaxation began in space group F-43m with 4 atoms in the primitive cell, and didn't keep that symmetry.", "Against the structure on which the magnetic orders were first compared, the lowest one's relaxation strains the crystal by up to 26.3% and shifts atoms by up to 0.05 Å."]}, "run_times": {"this_property": ["Our DFT code, r²SCAN single point with density of states (8 atoms, 450 k-points, 2,432-point k-mesh for the density of states, spin-polarised): 3.2 min on 16 vCPUs (Intel Xeon)."]}}